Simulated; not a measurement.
{"formula": "Mg5ZnSn4", "space_group": "P4/mmm", "property": "electric field gradients and quadrupole couplings", "method": {"name": "r²SCAN", "program": "dft", "known_error": "In our tests on 74 crystals, 83 quadrupole couplings of various elements lay typically 10% from the measured ones, and within 25% four times in five, though small ones can be far off."}, "notes": ["The gradients are for atoms at rest. Vzz is the tensor's principal value of largest size. A coupling is the size of eQVzz/h, for the isotope's tabulated quadrupole moment Q (Stone, IAEA, INDC(NDS)-0833, 2021). A site's number counts its element's sites in the structure's order.", "Spin–orbit coupling is left out, which can move the gradients at and beside Sn. In our tests it moved some heavy elements' by next to nothing, and Bi's in Bi₂Se₃ by over half.", "The remaining notes are on the crystal's structure and ground state.", "r²SCAN puts grey tin, the reference for Sn, about 0.1 eV per atom too far below white tin, the metal (against the real difference in Mehl et al., arXiv:2010.07168). So a metal's formation energy can be about 0.1 eV too high for each Sn atom, as our fit to measured intermetallics also finds, with a wide scatter. That changes its energy above the hull only where elemental Sn is a competing phase."], "caution": "Some of these results are doubtful; see the notes after them.", "values": {"sites": {"Mg1": {"Vzz_1e21_V_per_m2": 0.02}, "Mg2": {"Vzz_1e21_V_per_m2": -0.15, "asymmetry": 0.0, "isotope": "25Mg", "quadrupole_coupling_size_MHz": 0.713, "highest_NQR_line_MHz": 0.214}, "Mg3": {"Vzz_1e21_V_per_m2": -0.37, "asymmetry": 0.0, "isotope": "25Mg", "quadrupole_coupling_size_MHz": 1.79, "highest_NQR_line_MHz": 0.537}, "Zn": {"Vzz_1e21_V_per_m2": 0.57, "asymmetry": 0.0, "Vzz_axis": "along c (towards a neighbouring Sn)", "isotope": "67Zn", "quadrupole_coupling_size_MHz": 1.68, "highest_NQR_line_MHz": 0.503}, "Sn1": {"Vzz_1e21_V_per_m2": null}, "Sn2": {"Vzz_1e21_V_per_m2": -1.33, "asymmetry": 0.0}}}, "structure": {"cell": {"a": 3.63, "c": 17.055}, "sites": [["Mg", "1a", 0, 0, 0], ["Mg", "2g", 0, 0, 0.2099], ["Mg", "2g", 0, 0, 0.4136], ["Zn", "1d", 0.5, 0.5, 0.5], ["Sn", "2h", 0.5, 0.5, 0.1045], ["Sn", "2h", 0.5, 0.5, 0.3135]], "relaxed_in": "r²SCAN", "starting_structure": "a calculated one from the Alexandria database"}, "ground_state": {"method": "r²SCAN", "program": "dft", "energy_above_hull_meV_per_atom": 167, "magnetic_order": "none"}, "notes_on_the_results": {"notes": ["In 10²¹ V/m², Vzz comes out as +0.8 (asymmetry 0.00) at Sn1. That isn't given as a value, since it changes much with the k-points.", "At Mg1, Mg2, Mg3 and Sn2, a coarser mesh of k-points may change the gradient by up to a quarter, or by 0.04 × 10²¹ V/m² where it is small.", "At Mg1 the asymmetry comes out as 0.00, and 25Mg's coupling and highest NQR line as 0.084 and 0.025 MHz. Only Vzz is given as a value, and it shows only that the gradient is near zero, since in a metal so small a one may be mostly the k-mesh's noise.", "The remaining notes are on the crystal's structure and ground state.", "Started from a learned potential's guess instead, DFT relaxes the crystal into another form, with space group P4/mmm and 22.28 Å³ per atom, which is 32 meV per atom lower, and which the energy above the hull doesn't count."]}, "run_times": {"this_property": ["r²SCAN single point with electric field gradients, 2 runs (10 atoms): 11 s (900 k-points) and 21 s (1,734 k-points) on 16 vCPUs (Intel Xeon)."]}}